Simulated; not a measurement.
{"conductor": "W (bcc)", "boundary": "Σ79 (10 7 3)[-111] symmetric tilt boundary", "disorientation_deg": 34.0, "series": ["The resistance of grain boundaries in W (bcc): symmetric tilt about [-111]", "The resistance of the Σ79 (10 7 3)[-111] symmetric tilt boundary in cubic conductors"], "method": "Landauer transmission at zero bias between two semi-infinite perfect crystals, from plane-wave PAW DFT in our DFT code, in r²SCAN, PBEsol, LAK (the meta-GGA of Lebeda, Aschebrock and Kümmel) and PBEsol+SOC (with spin–orbit coupling), all on one structure. The junction's potential comes from a slab of 217 atoms, with about 15 Å or more of each crystal, k-points that span 38 Å or more, a Gaussian smearing of 0.1 eV and no search for lower electronic states. Each crystal's potential comes from a bulk run of its own. The plane waves fade out smoothly around 330 eV in r²SCAN, 330 eV in PBEsol, 570 eV in LAK and 330 eV in PBEsol+SOC. The conductance per area, G, is averaged over the electrons' energies at 300 K, with the atoms at rest, and is summed over 782 inequivalent k-points in r²SCAN, which the program refined. With G₁ and G₂ the perfect crystals' ballistic conductances, the specific resistance is 1/G − (1/G₁ + 1/G₂)/2, a formula that takes the arriving electrons' directions to be randomised. 1 fΩ m² is 10⁻¹⁵ Ω m². In r²SCAN, PBEsol, LAK and PBEsol+SOC we left out the program's second self-consistent run, at 300 K and on refined k-points.", "structure_found_by": "The clean boundary is flat, ordered and at 0 K. 5,040 trials on interatomic potentials, ranked by the learned potential PET-MAD, proposed its forms. r²SCAN relaxed the best in a periodic bicrystal, whose boundaries are about 19 Å apart, and this is the lowest that ended soundly, or the simplest that ties with it. It was then set between two perfect crystals at r²SCAN's lattice, which were held at the offset of that bicrystal's grains, and r²SCAN relaxed the 25 Å between them again, in a slab with about 7 Å or more of each.", "tests": "On 15 ordered grain boundaries in 11 conductors, 25 Å of each crystal in the slab changed the resistance by at most 0.5%. Relaxing a region about 10 Å thicker around each of those boundaries changed its resistance by at most 2%. As a second code, SIESTA with TBtrans repeated 200 of our smaller ordered boundaries in PBEsol, on the same structures and by the same formula. Of those, 95 had a guest, and 183 were drawn at random. It gave no result on 2 more. Our DFT code's whole resistance differed from SIESTA's by a median 1.3%, and by at most 20%.", "lab_check": "This method missed its lab check. As a share of what measured polycrystals show for each boundary crossed, which is itself uncertain by up to twofold, the median resistance of clean coincidence boundaries was about 90% in Al, 20% in Cu and 20% in Ni. Against less certain measurements it was about 50% in Au and 80% in Mo. Aluminium's coherent twin resisted 9 times as much as in its one measurement, in each of two programs. Earlier studies by this method missed too, as real boundaries in bulk metals resisted more than the calculated ones.", "doubts": ["Some of these results are doubtful; see the notes after them."], "results": {"r²SCAN": {"specific_resistance_fOhm_m2": 1.31, "conductance_per_fOhm_m2": 0.3969, "perfect_crystal's_ballistic_conductance_per_fOhm_m2": 0.828, "percent_of_channels_reflected": 52.0, "program's_estimate_of_the_k_sum's_error_in_the_conductance_percent": 0.8}, "PBEsol": {"specific_resistance_fOhm_m2": 1.2, "conductance_per_fOhm_m2": 0.4362, "perfect_crystal's_ballistic_conductance_per_fOhm_m2": 0.912, "percent_of_channels_reflected": 52.2, "program's_estimate_of_the_k_sum's_error_in_the_conductance_percent": 0.9}, "LAK": {"specific_resistance_fOhm_m2": 1.56, "conductance_per_fOhm_m2": 0.3394, "perfect_crystal's_ballistic_conductance_per_fOhm_m2": 0.723, "percent_of_channels_reflected": 53.0, "program's_estimate_of_the_k_sum's_error_in_the_conductance_percent": 0.8}, "PBEsol+SOC": {"specific_resistance_fOhm_m2": 1.4, "conductance_per_fOhm_m2": 0.371, "perfect_crystal's_ballistic_conductance_per_fOhm_m2": 0.774, "percent_of_channels_reflected": 52.1, "program's_estimate_of_the_k_sum's_error_in_the_conductance_percent": 0.8}}, "range_across_methods_as_percent_of_their_mean": 26.8, "resistivity_that_one_such_boundary_across_a_line_every_10_nm_would_add_uOhm_cm": {"r²SCAN": 13.1, "PBEsol": 12.0, "LAK": 15.6, "PBEsol+SOC": 14.0}, "copper_calculated_likewise": {"boundary": "Σ5 (210)[001] symmetric tilt boundary", "specific_resistance_fOhm_m2": {"r²SCAN": 0.142, "PBEsol": 0.14, "LAK": 0.146}, "this_boundary's_over_that": {"r²SCAN": 9.2, "PBEsol": 8.6, "LAK": 11}}, "the_boundary": {"about": "In r²SCAN, for the clean boundary in the periodic bicrystal. A bond joins atoms within 3.83 Å. An atom is disturbed if its neighbours lie, as a root mean square, over a tenth of the shortest bond from their places in either grain.", "lattice_constants_A": [3.169, 3.169, 3.169], "energy_J_m2": 2.726, "excess_volume_A3_per_A2": 0.32, "repeat's_area_A2": 63.1, "the_boundary's_plane_is": "a glide plane", "disturbed_atoms_per_nm2": 28.5, "net_bonds_missing_per_nm2": 9.5, "shortest_distances_A": {"bicrystal": {"W–W": 2.47}, "bulk": {"W–W": 2.74}}}, "its_electrons": {"method": "r²SCAN", "percent_reflected_at_0.15_eV_below_the_Fermi_level_at_it_and_0.15_eV_above": [51, 52, 54], "least_and_most_Bader_charge_e": {"between_the_crystals": {"W": [-0.16, 0.12]}, "in_the_lower_crystal": {"W": 0.01}}}, "structure": {"repeat_in_the_plane_A": [[2.7444, 0.0, 0.0], [-0.9148, 22.9979, 0.0]], "lower_crystal": {"fills_the_heights_below_A": 6.211, "vectors_A": [[2.7444, 0.0, 0.0], [-0.9148, 22.9979, 0.0], [0.9148, -6.8412, 0.2521]], "atoms_A": [["W", -0.686, 17.248, 9.363]]}, "atoms_between_A": [["W", 0.232, 7.348, 6.338], ["W", 1.149, 0.507, 6.591], ["W", 1.136, 16.665, 6.84], ["W", 2.056, 9.82, 7.086], ["W", 0.23, 2.981, 7.341], ["W", 0.223, 19.134, 7.596], ["W", 1.137, 12.296, 7.844], ["W", 2.059, 5.451, 8.101], ["W", -0.688, 21.606, 8.351], ["W", 0.22, 14.777, 8.603], ["W", 1.145, 7.925, 8.854], ["W", 2.059, 1.087, 9.106], ["W", -0.693, 17.247, 9.37], ["W", 0.227, 10.402, 9.601], ["W", 1.15, 3.566, 9.869], ["W", 1.141, 19.718, 10.126], ["W", 2.049, 12.886, 10.362], ["W", 0.238, 6.037, 10.63], ["W", 0.234, 22.191, 10.87], ["W", 1.133, 15.362, 11.134], ["W", 2.063, 8.505, 11.374], ["W", 0.238, 1.674, 11.628], ["W", 0.216, 17.825, 11.899], ["W", 1.137, 10.985, 12.103], ["W", 2.071, 4.16, 12.403], ["W", -0.694, 20.291, 12.654], ["W", 0.213, 13.478, 12.88], ["W", 1.163, 6.617, 13.158], ["W", 1.155, 22.765, 13.369], ["W", 2.043, 15.947, 13.674], ["W", 0.24, 9.079, 13.889], ["W", 1.162, 2.273, 14.133], ["W", 1.125, 18.396, 14.43], ["W", 2.028, 11.567, 14.571], ["W", 0.256, 4.766, 14.971], ["W", 0.221, 20.869, 15.197], ["W", 1.115, 14.078, 15.415], ["W", 2.106, 7.187, 15.684], ["W", 0.255, 0.341, 15.812], ["W", 0.262, 16.512, 16.266], ["W", 1.181, 9.679, 16.401], ["W", 2.082, 2.905, 16.639], ["W", 1.924, 18.931, 16.922], ["W", 0.076, 12.1, 16.973], ["W", 1.208, 5.304, 17.657], ["W", 1.144, 21.45, 17.756], ["W", 2.13, 14.726, 18.031], ["W", 0.387, 7.876, 18.107], ["W", 1.265, 0.979, 18.148], ["W", 0.807, 12.478, 19.304], ["W", -0.071, 19.375, 19.344], ["W", 2.587, 3.227, 19.421], ["W", 1.602, 9.951, 19.695], ["W", 0.75, 16.803, 19.794], ["W", 0.534, 0.601, 20.478], ["W", 2.381, 7.432, 20.53], ["W", 1.625, 14.404, 20.812], ["W", 0.724, 21.178, 21.051], ["W", 0.719, 5.013, 21.185], ["W", -0.202, 11.84, 21.639], ["W", 1.649, 18.686, 21.767], ["W", 1.573, 2.579, 22.036], ["W", 0.679, 9.37, 22.254], ["W", -0.201, 16.265, 22.481], ["W", 2.485, 0.068, 22.88], ["W", 1.583, 6.897, 23.021], ["W", 0.704, 13.772, 23.318], ["W", -0.218, 20.578, 23.562], ["W", 2.5, 4.448, 23.777], ["W", 1.612, 11.266, 24.082], ["W", 0.706, 18.116, 24.293], ["W", 0.67, 1.979, 24.571], ["W", -0.237, 8.792, 24.797], ["W", 1.614, 15.659, 25.049], ["W", 0.679, 22.484, 25.349], ["W", 0.673, 6.326, 25.552], ["W", -0.219, 13.173, 25.823], ["W", 1.606, 20.004, 26.077], ["W", 1.59, 3.863, 26.317], ["W", 0.692, 10.692, 26.582], ["W", -0.22, 17.536, 26.822], ["W", 2.506, 1.387, 27.089], ["W", 1.598, 8.219, 27.325], ["W", 0.693, 15.065, 27.582], ["W", -0.231, 21.901, 27.85], ["W", -0.236, 5.748, 28.082], ["W", 1.602, 12.586, 28.346], ["W", 0.688, 19.424, 28.598], ["W", 0.678, 3.278, 28.848], ["W", -0.23, 10.107, 29.1], ["W", 1.601, 16.95, 29.35], ["W", 1.595, 0.797, 29.607], ["W", 0.681, 7.635, 29.855], ["W", -0.228, 14.48, 30.11], ["W", 1.599, 21.319, 30.366], ["W", 1.594, 5.166, 30.611], ["W", 0.691, 12.006, 30.86], ["W", -0.225, 18.847, 31.113]], "upper_crystal": {"fills_the_heights_above_A": 31.24, "vectors_A": [[-2.7444, 0.0, 0.0], [0.9148, -22.9979, 0.0], [-0.9148, 6.8412, 0.2521]], "atoms_A": [["W", -0.229, 5.749, 28.088]]}}, "notes_on_the_results": {"doubts": ["In the transmission's longer slab r²SCAN leaves a force of 0.12 eV/Å on a relaxed atom."]}, "run_times": ["r²SCAN relaxation between two leads, in our DFT code (154 atoms): 30 s on one H100.", "r²SCAN transmission in our DFT code (217 atoms): 638 s on one H100.", "PBEsol transmission in our DFT code (217 atoms): 605 s on one H100.", "LAK transmission in our DFT code (217 atoms): 650 s on one H100.", "PBEsol+SOC transmission in our DFT code (217 atoms): 4,081 s on one H100."]}